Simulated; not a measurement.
{"formula": "Ba3Pt2As4", "space_group": "C2/m", "property": "orbital make-up of the electronic states", "method": {"name": "r²SCAN+rVV10, with Löwdin's projections of the states", "program": "our DFT code", "known_error": "In our tests on 61 crystals, our DFT code and VASP agreed within 0.05 eV on a centre and 1 point on a share nine times in ten, but another choice of orbitals often changes a share by 10 to 60% of itself, and typically moves a centre by 0.1 eV, or by 0.3 for an early metal's d and 0.7 for a metal's p."}, "notes": ["Our DFT code projects the states on free atoms' orbitals, made orthogonal by Löwdin's method, and our own script averages over energy, so counts and shares are approximate.", "A shell's centre is the mean energy of the middle 80% of its filled states, over all its element's atoms, and its marks are the means around their 10% and 90% points. Its count includes its share of the bonds, so a formally empty shell has one too.", "Energies are from the Fermi level, and states are counted down to −12 eV, or −17 for Ba 5p, As 4s and As 4p. A shell may have gaps between its marks, so its centre is a mean and needn't be a level. Weight in a distant band can pull a mark far out, and the centre too.", "Densities of states are of both spins, and are converged to about 5%, except beside narrow peaks and in dips. Those at the Fermi level are averaged over about 0.1 eV, so beside a steep edge they take in its tail.", "The rest of the states lies in shells that aren't named, such as most elements' outer s, or in no orbital, as between the atoms. Most metals' empty p shells aren't projected on, so their neighbours' counts and shares take in part of that weight.", "The empty d shell of Ba is projected on for the shares, and not for the counts.", "The d shell of Ba is wide enough to take in part of the neighbours' states, so its weight at the Fermi level can be too high.", "These states are calculated without spin–orbit coupling, which would split Ba 5p and Pt 5d."], "structure": {"cell": {"a": 12.065, "b": 4.421, "c": 8.847, "beta": 95.14}, "sites": [["Ba", "2a", 0, 0, 0], ["Ba", "4i", 0.3342, 0, 0.3345], ["Pt", "4i", 0.3838, 0, 0.7116], ["As", "4i", 0.0491, 0, 0.3736], ["As", "4i", 0.2926, 0, 0.9468]], "relaxed_in": "r²SCAN+rVV10", "starting_structure": "a calculated one from the Alexandria database"}, "values": {"filled_shells": {"Ba 5p": {"electrons_per_atom": 6.0, "centre_eV": -13.44, "lower_mark_eV": -13.9, "upper_mark_eV": -12.4}, "Pt 5d": {"electrons_per_atom": 9.2, "centre_eV": -3.16, "lower_mark_eV": -4.8, "upper_mark_eV": -1.4}, "As 4s": {"electrons_per_atom": 1.7, "centre_eV": -11.07, "lower_mark_eV": -13.4, "upper_mark_eV": -6.1}, "As 4p": {"electrons_per_atom": 4.0, "centre_eV": -3.16, "lower_mark_eV": -6.7, "upper_mark_eV": -0.7}}, "states_at_the_fermi_level_per_eV_per_atom": 0.37, "mean_states_per_eV_per_atom_in_ranges_from_the_fermi_level": {"−1.5 to 0 eV": 0.54, "−0.3 to 0 eV": 0.41, "0 to 0.3 eV": 0.27, "0 to 1.5 eV": 0.32}, "shares_at_the_fermi_level_percent": {"As 4p": 50, "Pt 5d": 22, "Ba 5d": 18, "As 4s": 2, "the rest": 7}, "states_at_the_fermi_level_per_eV_per_atom_of_its_element": {"Ba 5d": 0.2, "Pt 5d": 0.37, "As 4s": 0.019, "As 4p": 0.42}}, "ground_state": {"method": "r²SCAN+rVV10", "program": "our DFT code", "energy_above_hull_meV_per_atom": 20, "magnetic_order": "none"}, "notes_on_the_results": {"notes": ["Within 1.5 eV of the Fermi level the density of states, per eV and atom and averaged over about 0.1 eV, is highest (0.85) at −1.15 eV. It stays above half of that from −2.18 to −0.88 eV, which reaches beyond those 1.5 eV. Within 1.5 eV of the Fermi level it is lowest (0.10) at +0.50 eV."]}, "run_times": {"this_property": ["Our DFT code, r²SCAN+rVV10 single point with density of states, 2 runs (9 atoms, 324 k-points, 2,048-point k-mesh for the density of states): 52 to 57 s each on 16 vCPUs (AMD EPYC).", "Of these, the runs added for the analysis of the shells (methods run: r²SCAN+rVV10) used 15 vCPU-minutes.", "Of these, the runs added for the analysis of the Fermi level (methods run: r²SCAN+rVV10) used 14 vCPU-minutes.", "A calculation may also rest on runs that weren't added for it."]}}